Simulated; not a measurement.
{"formula": "Nd(SO4)(OH)", "space_group": "P2_1/c", "property": "point defect", "of": {"defect": "La on Nd's site"}, "method": {"name": "HSE06 supercell at one k-point, with the atoms held where r²SCAN left them after a search in PBEsol, and corrected for its size", "program": "VASP 6.6.1, with our DFT code for the band gap and the permittivities, and pydefect 0.10.1 for the correction"}, "notes": ["Charges from +2 to −4 were calculated, in a supercell of 128 atoms whose images lie 9.6 Å apart. There, at one mean-value k-point, away from Γ, VASP relaxed 26 defect structures with PBEsol, and then, with r²SCAN, the best at each charge that the defect held. A relaxation stops, often at its first step in the second functional, once it is predicted to gain under 4 meV more in the first or 8 meV in the second, and that gain is counted. One that runs out of steps may have up to 50 meV left. The size correction (after Kumagai and Oba) uses a static permittivity of 7.7 to 10.5 by axis.", "An electron that might trap itself beside it wasn't sought.", "The remaining notes are on the crystal's structure and ground state.", "Nd is calculated as trivalent, with its 4f electrons held in the core, so their moment and levels are left out. Its PAW file is pslibrary's, regenerated with an added f projector that was set by agreement with VASP.", "The gap in r²SCAN is usually too narrow, but the 4f levels that are left out, above all Pr's and Tb's, can really lie inside a wide gap, and make the real one narrower still."], "caution": "Some of these results are doubtful; see the notes after them.", "structure": {"cell": {"a": 4.491, "b": 12.491, "c": 7.043, "beta": 111.34}, "sites": [["Nd", "4e", 0.1642, 0.0644, 0.3019], ["H", "4e", 0.2101, 0.6543, 0.9742], ["S", "4e", 0.4052, 0.1455, 0.8869], ["O", "4e", 0.198, 0.0687, 0.9488], ["O", "4e", 0.2278, 0.2455, 0.8185], ["O", "4e", 0.2363, 0.5852, 0.0413], ["O", "4e", 0.3014, 0.6654, 0.4386], ["O", "4e", 0.4717, 0.0963, 0.7157]], "relaxed_in": "r²SCAN", "starting_structure": "a measured one from the Crystallography Open Database"}, "values": {"stable_charges": null, "transition_levels": null}, "ground_state": {"method": "r²SCAN", "program": "our DFT code", "energy_above_hull_meV_per_atom": 0, "magnetic_order_without_4f_moments": "none"}, "notes_on_the_results": {"notes": ["VASP then ran HSE06 on five of the defect's structures and on the perfect cell, with the atoms held. Those are the states that were stable in r²SCAN or might become so, with any other spin that lay lowest in PBEsol but that neither of the two could hold, and the hybrid hasn't tested any other charge. The valence-band top is the perfect cell's highest level, moved by r²SCAN's step from its k-point to the true top, and the gap of 7.4 eV is HSE06's by our DFT code. The 4f electrons of Nd are held in the core, so any band edge, level or trapping that they would bring is left out.", "Its levels in HSE06 aren't settled, since the study in r²SCAN, with self-interaction taken out, traps a hole on it, and the hybrid binds it less than that study does, and by under 0.6 eV if at all, on a structure from that study.", "Counting from the valence-band top, the study from r²SCAN's energies, in the same gap, has (+1/0) at 1.09 eV; (0/−2) at 6.10 eV; (−2/−3) at 7.23 eV. That study's energy at a charge of +1 isn't plain r²SCAN's, whose self-interaction tends to spread a carrier. The trapped hole's energy is taken from its orbital, as calculated in the same structure without that carrier. Not all of that study's levels are settled.", "These further numbers aren't settled. By HSE06's own states, at +1, 0, −1, −2 and −3, (+1/0) lies 0.27 eV above the valence-band top, (0/−2) lies 1.26 eV below the conduction-band bottom and (−2/−3) lies 0.18 eV below the conduction-band bottom."], "on_the_method": {"known_error": "This sort of defect wasn't checked systematically, but donors' levels deeper than 0.1 eV were 0.3 eV from measured ones on average, and anion vacancies' 0.5 eV."}}, "run_times": {"this_property": ["Our DFT code, r²SCAN single point (32 atoms, 24 k-points): 28 s on 4 vCPUs (Intel Xeon).", "Our DFT code, HSE06 single point with band energies (32 atoms, 12 k-points, bands at 4 k-points): 2.2 min on 16 vCPUs (Intel Xeon).", "Our DFT code, r²SCAN single point with band energies (32 atoms, 56 k-points, bands at 4 k-points): 10 s on 16 vCPUs (Intel Xeon).", "Our DFT code, r²SCAN DFPT Γ-point phonons, permittivity and Born charges with their ground state (32 atoms, 24 k-points): 18 min on 16 vCPUs (Intel Xeon).", "pydefect, finite-size charge corrections, 36 runs: 2 to 5 s each on 4 vCPUs, summing to 1.8 min.", "Its runs, timed or not, include those on the perfect crystal, and the semilocal search for the defect's structures."]}}